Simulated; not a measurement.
{"property": "adsorption energy", "adsorbate": "H", "adsorbate_name": "hydrogen atom", "adsorbate_formula": "H", "surface": "α-quartz SiO₂(10-10) with 7.6 vicinal silanols per nm²", "series": ["Adsorption of single atoms on α-quartz SiO₂(10-10) with 7.6 vicinal silanols per nm², changing the element", "Adsorption of H on hydroxylated SiO₂, changing its form and face"], "definition": "The energy of the slab with one adsorbate, less those of the relaxed clean slab and the free adsorbate, so that a negative one means binding. It has no zero-point, thermal or spin–orbit term.", "method": "Plane-wave PAW DFT, with a dipole correction and Gaussian smearing of 0.01 eV, extrapolated to none. r²SCAN+rVV10 relaxed the slabs at a cutoff of 570 eV with the Γ point. rev-vdW-DF2, RPBE-D3, HSE06-D3 and ωB97M-V are self-consistent single points on those structures, at 510 eV (570 for ωB97M-V). D3 is the dftd3 library's, with zero damping for RPBE and Becke–Johnson damping for HSE06. The free adsorbate is in a box, at Γ. The DFT code's cutoffs are the middle of a smooth edge, and its single points have its search for lower electronic states. Its runs with the adsorbate are spin-polarised, with the total moment held.", "slab": "The slab was cut from the bulk crystal, with six planes of Si. Its lowest layers are held at the bulk's places, and their cut bonds are capped with OH. Its top was annealed with the learned potential PET-MAD-S 1.6, and r²SCAN+rVV10 then chose among several forms. Its cell has 30 Si, 70 O and 20 H, and one adsorbate on one side, which is 0.76 per nm².", "search": "The learned potential PET-MAD with D3 proposed poses from 64 starts and 8 further moves. DFT took a few steps in 11 trials, and went on to relax 3. The search didn't look for reactions with the surface or for sites beneath it, which may lie lower. Starts were put in contact, so a barrier may lie between the gas and a structure here.", "known_errors": "Against 14 measured energies of small molecules on hydroxylated silica, r²SCAN+rVV10 failed our check. It missed them by 0.51 eV on average (95% of their mean), mostly binding too strongly, and changes between like cases by 0.30 eV (326%). The other methods' errors in the energies were 83% in rev-vdW-DF2, 78% in RPBE-D3, 101% in HSE06-D3 and 93% in ωB97M-V. All but one of those cases set a powder against the best site of a small patch of glass, which has deep hollows and strained Si. They leave out additions across a Si–O bond, by a rule made after the first results. On quartz, the one crystal, r²SCAN+rVV10's error was 5%. None of those adsorbates was a radical or a reactive fragment. In 76 adsorptions of molecules on silicon and, less often, its oxide and nitride, mostly weak ones, the mean differences from our values corrected to CCSD(T) were 8% (0.05 eV) for r²SCAN+rVV10, 10% for rev-vdW-DF2, 12% for ωB97M-V, 15% for RPBE-D3 and 17% for HSE06-D3. In 70 random cases, two searches that were at least as thorough as this one differed by over 0.05 eV in five (by up to 1.2 eV, or about 50%), and in a sixth only one of them found a minimum with the molecule whole. So a lower structure is missed in a few per cent or more. In 25 cases, 1.3 to 2 times the area moved the energy by 0.02 eV on average (1%), and 0.19 at most. In 27 cases on nine crystalline faces, a slab half as thick again moved it by 0.01 eV on average (1%) and 0.08 at most, but on rutile TiO₂(110) the thickness moved it by up to 0.3 eV (12%).", "adsorption_energy_eV": {"r²SCAN+rVV10": -0.09, "rev-vdW-DF2": -0.07, "RPBE-D3": -0.04, "HSE06-D3": -0.03, "ωB97M-V": 0.04}, "agreement": "The functionals disagree on the sign, which is negative only in r²SCAN+rVV10, rev-vdW-DF2, RPBE-D3 and HSE06-D3. They span 0.13 eV, or 144% of r²SCAN+rVV10's value.", "the_same_from_half_of_H2_eV": {"r²SCAN+rVV10": 2.25, "rev-vdW-DF2": 2.36, "RPBE-D3": 2.24, "HSE06-D3": 2.24, "ωB97M-V": 2.39}, "in_r²SCAN+rVV10": {"geometry": {"about": "A bond here is a distance within 0.4 Å of the sum of two covalent radii, or 0.3 Å with H.", "binding": "No atom of it is within bonding distance of the surface, and it has no ordinary hydrogen bond.", "pair_that_comes_nearest_to_a_bond_ang": {"adsorbate H to surface Si": 3.14}, "height_of_its_lowest_H_over_the_outermost_O_ang": 1.36, "largest_move_in_the_slab_but_for_H_ang": {"O": 0.02}, "shortest_distance_to_its_periodic_images_ang": 11.12}, "parts_of_the_energy_eV": {"straining_the_slab": 0.0, "joining_the_two_in_those_shapes": -0.09}, "rVV10's_term_within_the_whole_eV": -0.04, "bader_charges_e": {"net_on_the_adsorbate's_atoms": 0.01}, "shift_of_the_vacuum_level_on_adsorption_eV": -0.01, "moments_muB": {"free_adsorbate": 1.0, "clean_slab": 0.0, "slab_with_the_adsorbate": 1.0, "of_which_on_the_adsorbate_by_hirshfeld": 0.87}, "vibrations": {"about": "Harmonic and unscaled. The slab is fixed. Modes against the surface are rough, and those under 100 cm⁻¹ aren't listed.", "adsorbed_per_cm": [213, 195, 165], "change_of_zero_point_energy_on_adsorption_eV": 0.04}, "structure": {"about": "In Å, from the slab's nearest atom, with z along the outward normal.", "cell_ang": [[11.121, 0.0, 0.0], [0.937, 11.766, 0.0], [0.0, 0.0, 26.0]], "adsorbate": ["H -0.67 2.08 1.22"], "nearest_atoms_of_the_slab": ["H 0.00 0.00 0.00", "H -2.66 0.70 0.01", "O 0.38 4.53 0.00", "O -2.23 -0.18 0.01", "O -1.20 2.97 -1.63", "O -3.34 2.27 -0.28", "O 1.29 2.43 -1.12", "O 0.93 -0.08 -0.28", "Si 0.25 3.64 -1.34", "H -0.05 5.41 0.01", "Si -2.78 3.22 -1.49", "Si 1.48 0.87 -1.49", "H -4.27 2.34 -0.02"]}}, "orbital_levels_from_the_vacuum_eV": {"about": "A thin slab's edges differ from a thick crystal's, and may be those of either face. An empty level within 1.2 eV of the vacuum is left out.", "r²SCAN+rVV10": {"clean_slab_over_the_whole_zone": {"highest_filled": -8.49, "lowest_empty": -2.05}, "free_adsorbate": {"highest_filled": -7.98}, "with_the_adsorbate_on_the_mesh": {"highest_filled": -8.04, "lowest_empty": -3.11, "shares_of_those_on_the_adsorbate": [0.78, 0.77]}}, "HSE06": {"clean_slab_over_the_whole_zone": {"highest_filled": -9.4, "lowest_empty": -1.85}, "free_adsorbate": {"highest_filled": -8.71}, "with_the_adsorbate_on_the_mesh": {"highest_filled": -8.74, "lowest_empty": -1.97, "shares_of_those_on_the_adsorbate": [0.83, 0.29]}}}, "runs_below": "They are those on the slab with its adsorbate, and any that ran out of memory. The references' had like inputs, and are left out with their warnings. The first steps were stopped after six on purpose, which the DFT code can call a failure.", "run_times": ["search for poses with the learned potential PET-MAD-S 1.6.0 and D3 (121 atoms): 608 s on 16 vCPUs (Intel Xeon).", "r²SCAN+rVV10 first steps from several poses in the DFT code, 3 runs (121 atoms): 159 to 364 s each on 8 vCPUs (AMD EPYC).", "r²SCAN+rVV10 relaxation, 3 runs (121 atoms): 203 to 303 s each on 8 vCPUs (AMD EPYC, Intel Xeon).", "r²SCAN+rVV10 forces at displaced structures, for vibrations, in the DFT code (121 atoms): 217 s on 8 vCPUs (AMD EPYC).", "r²SCAN+rVV10 single point (121 atoms): 141 s on 8 vCPUs (AMD EPYC).", "rev-vdW-DF2 and RPBE single points (121 atoms): 85 s on 8 vCPUs (AMD EPYC).", "HSE06 single point (121 atoms): 14 s on one H200.", "ωB97M-V single point (121 atoms): 27 s on one H200."]}